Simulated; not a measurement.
{"formula": "Ni5O4(AsO4)2", "space_group": "C2/m", "property": "surface energy and work function", "of": {"face": "(0 0 1)", "terminations": ["3 O, with 3 Ni at 0.74 Å beneath it as cut", "3 O, with As at 0.35 Å beneath it as cut"]}, "method": {"name": "r²SCAN on a slab", "program": "dft", "known_error": "In our r²SCAN tests on four faces of Fe and Ni, work functions were 0.25 to 1.0 eV too low, and Fe's mean surface energy matched measurement; other magnets' are untested."}, "notes": ["Those differ slightly, which adds to the error of any difference between the runs, and can by itself fail a check.", "The slab was started in the crystal's magnetic order, and no other was tried at the face.", "The surface stress is rough: in our test on one face of a metal, it went from 0.8 to 1.9 N/m with the mesh and the thickness.", "The moments are sizes, for each element's outermost atoms, however deep those lie. Each is within a sphere whose radius is about 0.4 of its atom's shortest bond, so a change in that bond at the face changes the value by that alone.", "The cut breaks 12.5 Ni–O (1.87 to 2.16 Å) and 2.5 As–O (1.73 Å) bonds per nm², for the two new faces together.", "The slab's two sides differ, so its energy and stress are their means, and any pair of numbers is in the order of the terminations.", "The slab's atoms weren't shaken in DFT, so any distortion that orders the orbitals at the face may have been missed. In our tests with a U on six faces whose ions have a choice of orbitals, shaking lowered two surface energies, by 12 and 23%.", "The slab is bare and stoichiometric. A learned potential (PET-OMat) chose its cut and starting positions, from which r²SCAN relaxed it, with its middle held. A reconstruction may have been missed, and no other thickness was tried.", "The remaining notes are on the crystal's structure and ground state.", "Without a U, r²SCAN can turn an insulating oxide or halide with moments into a metal.", "r²SCAN can give a metal moments that are too large, or that the real one lacks, and can choose the wrong order."], "caution": "Some of these results are doubtful; see the notes after them.", "values": {"mean_surface_energy_J_per_m2": 1.07, "work_function_eV": [7.27, 6.81], "mean_tensile_surface_stress_averaged_over_directions_N_per_m": 2.3, "outer_atoms_move_out_from_slab_middle_A": [{"O": 0.08}, {"O": 0.04}], "moment_within_spheres_of_topmost_atoms_μB": [{"Ni": 0.96}, {"Ni": 1.56}], "their_moment_within_spheres_in_the_crystal_μB": [{"Ni": 1.02}, {"Ni": 1.37}]}, "structure": {"cell": {"a": 9.369, "b": 8.535, "c": 5.036, "beta": 96.3}, "sites": [["Ni", "2a", 0, 0, 0], ["Ni", "4g", 0, 0.3319, 0], ["Ni", "4h", 0, 0.1762, 0.5], ["As", "4i", 0.3156, 0, 0.4465], ["O", "4i", 0.131, 0, 0.3806], ["O", "4i", 0.385, 0, 0.1422], ["O", "8j", 0.0906, 0.1687, 0.8506], ["O", "8j", 0.1305, 0.3388, 0.3752]], "relaxed_in": "r²SCAN", "starting_structure": "a calculated one from the Materials Project", "slab": {"atoms": 57, "thickness_A": 15.0, "surface_cell": {"a": 6.34, "b": 6.34, "gamma": 95.3}}}, "ground_state": {"method": "r²SCAN", "program": "dft", "energy_above_hull_meV_per_atom": 39, "magnetic_order": "ferrimagnetic", "kind_of_order_is_decided_in_this_method": false}, "notes_on_the_results": {"notes": ["Relaxing moves As atoms by up to 1.3 Å, so the values are of a face that has rearranged, and may no longer end as it was cut.", "In r²SCAN+U (U = 2.4 eV on Ni) the crystal has a gap of 0.12 eV. Here it's relaxed and cut without the U, which our slabs keep only for closed shells, or for magnets with a clear gap. The slab's d or f electrons may still have settled in other orbitals than the crystal's, which isn't checked directly."]}, "run_times": {"this_property": ["The learned potential PET-OMat, first guess at the structure, which DFT may not use (19 atoms): 13 s on 4 vCPUs (AMD EPYC).", "The learned potential PET-OMat, screening and relaxations of candidate slabs, 4 runs (at most 96 atoms): from 2.2 min (1 face) to 10 min (13 faces) on 16 vCPUs, summing to 18 min.", "r²SCAN relaxation in a fixed cell (57 atoms, 32 k-points, spin-polarised, cell with vacuum, 10 steps): 10 s on one H100 GPU.", "r²SCAN relaxation in a fixed cell (57 atoms, 36 k-points, spin-polarised, cell with vacuum, 6 steps): 2.1 min on 16 vCPUs (AMD EPYC 9R45).", "r²SCAN single point, 4 runs (spin-polarised): from 1.7 min (19 atoms, 1,053 k-points) to 3.7 min (57 atoms, 81 k-points, cell with vacuum) on 16 vCPUs, summing to 10 min.", "r²SCAN relaxation in a fixed cell, 2 runs (spin-polarised, cell with vacuum): 4.7 min (38 atoms, 48 k-points, 15 steps) and 6.8 min (76 atoms, 24 k-points, 8 steps) on 16 vCPUs (AMD EPYC).", "r²SCAN single point (38 atoms, 99 k-points, spin-polarised, cell with vacuum): 6.6 min on 16 vCPUs (AMD EPYC).", "r²SCAN single point, 3 runs (spin-polarised): from 1.9 min (19 atoms, 1,089 k-points) to 5.3 min (76 atoms, 54 k-points, cell with vacuum) on 16 vCPUs (AMD EPYC), summing to 11 min.", "r²SCAN single point with band energies (38 atoms, 99 k-points, bands at 29 k-points, spin-polarised, cell with vacuum): 7.8 min on 16 vCPUs (AMD EPYC).", "r²SCAN single point with band energies (76 atoms, 54 k-points, bands at 17 k-points, spin-polarised, cell with vacuum): 6.0 min on 16 vCPUs (AMD EPYC).", "Together these used 19 vCPU-hours and 10 s of an H100.", "These runs were for 4 cuts of its faces together."]}}